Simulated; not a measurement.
{"material": "amorphous P₀.₇Sc₀.₃O₂.₂ on GaN", "family": "amorphous insulators on GaN and silicon carbide", "design": {"channel": "GaN", "host": "P", "guest": "Sc", "share": 0.3, "nitrogen": 0}, "what": "one periodic stack of amorphous P₀.₇Sc₀.₃O₂.₂ and GaN(0001), with two interfaces", "formula": "Ga120Sc11H18N120O88P25", "method": "Quenched from the melt with the learned potential PET-MAD, and partly relaxed in r²SCAN with the channel's inner planes held. The barriers use this stack's line-up, HSE06 edges for the channel, and dielectric-dependent PBE0 edges for the vibrating glass. The channel is two mirrored halves, whose backs are capped with hydrogen and face each other across a gap.", "check_against_measurements": {"summary": "Barriers for holes were compared with 18 photoemission values from three groups, mostly of simple oxides on GaN. A change of insulator within one group's values was 0.63 eV off, against 1.03 eV for predicting no change, but among the metal oxides alone it was hardly better than predicting no change. Barriers for electrons failed the same check (1.6 eV off, no better than no change), and oxynitrides, the interface's own dipole and the other properties are unchecked.", "properties": {"barrier for holes": {"bar": "missed, with an error in a change of 0.63 eV, where 0.5 was allowed and predicting no change gives 1.03", "least_change_taken_as_resolved": "0.65 eV"}}, "failed": {"barrier for electrons": "an error in a change of 1.63 eV, against a bar of 0.50 and 1.60 for predicting no change"}}, "known_limit": "Against 12 measured cases on GaN and SiC, ten of this method's conduction edges were within about 0.8 eV, as often high as low. MgO's was about 3 eV too low, and that of an oxide of Al and Ti 1.5 eV too high. So a change in the barrier for electrons between insulators was no better than predicting none.", "caveats": ["By our own rule, a cell is partly crystallised if its cations' strongest Bragg peak is over half a perfect crystal's. Glassy ones have 0.15 to 0.4 of it, and some lie between.", "The hybrid's gaps of these glasses can miss those of real films by about 2 eV either way. Silica's is 9.9 eV against a measured 8.9 (Afanas'ev and Stesmans, 2000), and MgO's barriers on GaN are 2.3 eV for holes and 0.1 for electrons, against a measured 1.2 and 2.8 (Supardan and colleagues, 2019)."], "quench_ps": 13.8, "partly_crystallised": false, "strongest_bragg_peak_of_the_cations": 0.191, "barriers_ev": {"electrons": 4.553, "holes": 1.372}, "r2scan_gap_at_one_k_point_ev": 1.694, "largest_force_left_ev_angstrom": 0.103, "structure_from_learned_potential": {"lattice_angstrom": [[9.567, 5.524, 0.0], [-9.567, 5.524, 0.0], [0.0, 0.0, 48.481]], "sites_fractional": [["Ga", 0.9973, 0.4982, 0.578], ["Ga", 0.1658, 0.8347, 0.5757], ["Ga", 0.9993, 0.9969, 0.5792], ["Ga", 0.1613, 0.3343, 0.5789], ["Ga", 0.3328, 0.6674, 0.5783], ["Ga", 0.3345, 0.1701, 0.579], ["Ga", 0.4973, 0.5024, 0.5767], ["Ga", 0.6627, 0.8311, 0.5787], ["Ga", 0.4956, 0.9992, 0.5784], ["Ga", 0.6608, 0.3375, 0.5796], ["Ga", 0.8341, 0.6687, 0.5775], ["Ga", 0.8313, 0.1681, 0.5777], ["N", 0.1654, 0.6653, 0.5657], ["N", 0.3322, 0.0035, 0.5649], ["N", 0.1646, 0.167, 0.5671], ["N", 0.327, 0.498, 0.5648], ["N", 0.4989, 0.8356, 0.5649], ["N", 0.4968, 0.3358, 0.5645], ["N", 0.6677, 0.668, 0.5648], ["N", 0.8316, 0.999, 0.567], ["N", 0.6631, 0.1692, 0.5668], ["N", 0.8305, 0.4991, 0.566], ["N", 0.9985, 0.8344, 0.5634], ["N", 0.9966, 0.3323, 0.564], ["Ga", 0.1667, 0.6659, 0.5251], ["Ga", 0.3336, 0.0011, 0.5249], ["Ga", 0.1666, 0.1668, 0.5259], ["Ga", 0.332, 0.4994, 0.525], ["Ga", 0.4999, 0.8337, 0.525], ["Ga", 0.4997, 0.3335, 0.5248], ["Ga", 0.6672, 0.667, 0.5249], ["Ga", 0.8333, 0.9995, 0.5257], ["Ga", 0.6661, 0.1673, 0.5256], ["Ga", 0.8328, 0.4996, 0.5254], ["Ga", 0.9995, 0.8337, 0.5243], ["Ga", 0.0001, 0.3333, 0.5246], ["N", 0.0, 0.5, 0.512], ["N", 0.1667, 0.8333, 0.512], ["N", 0.0, 0.0, 0.512], ["N", 0.1667, 0.3333, 0.512], ["N", 0.3333, 0.6667, 0.512], ["N", 0.3333, 0.1667, 0.512], ["N", 0.5, 0.5, 0.512], ["N", 0.6667, 0.8333, 0.512], ["N", 0.5, 0.0, 0.512], ["N", 0.6667, 0.3333, 0.512], ["N", 0.8333, 0.6667, 0.512], ["N", 0.8333, 0.1667, 0.512], ["Ga", 0.0, 0.5, 0.4716], ["Ga", 0.1667, 0.8333, 0.4716], ["Ga", 0.0, 0.0, 0.4716], ["Ga", 0.1667, 0.3333, 0.4716], ["Ga", 0.3333, 0.6667, 0.4716], ["Ga", 0.3333, 0.1667, 0.4716], ["Ga", 0.5, 0.5, 0.4716], ["Ga", 0.6667, 0.8333, 0.4716], ["Ga", 0.5, 0.0, 0.4716], ["Ga", 0.6667, 0.3333, 0.4716], ["Ga", 0.8333, 0.6667, 0.4716], ["Ga", 0.8333, 0.1667, 0.4716], ["N", 0.1667, 0.6667, 0.4584], ["N", 0.3333, 1.0, 0.4584], ["N", 0.1667, 0.1667, 0.4584], ["N", 0.3333, 0.5, 0.4584], ["N", 0.5, 0.8333, 0.4584], ["N", 0.5, 0.3333, 0.4584], ["N", 0.6667, 0.6667, 0.4584], ["N", 0.8333, 1.0, 0.4584], ["N", 0.6667, 0.1667, 0.4584], ["N", 0.8333, 0.5, 0.4584], ["N", 0.0, 0.8333, 0.4584], ["N", 1.0, 0.3333, 0.4584], ["Ga", 0.1667, 0.6667, 0.418], ["Ga", 0.3333, 1.0, 0.418], ["Ga", 0.1667, 0.1667, 0.418], ["Ga", 0.3333, 0.5, 0.418], ["Ga", 0.5, 0.8333, 0.418], ["Ga", 0.5, 0.3333, 0.418], ["Ga", 0.6667, 0.6667, 0.418], ["Ga", 0.8333, 1.0, 0.418], ["Ga", 0.6667, 0.1667, 0.418], ["Ga", 0.8333, 0.5, 0.418], ["Ga", 0.0, 0.8333, 0.418], ["Ga", 1.0, 0.3333, 0.418], ["N", 0.0, 0.5, 0.4048], ["N", 0.1667, 0.8333, 0.4048], ["N", 0.0, 0.0, 0.4048], ["N", 0.1667, 0.3333, 0.4048], ["N", 0.3333, 0.6667, 0.4048], ["N", 0.3333, 0.1667, 0.4048], ["N", 0.5, 0.5, 0.4048], ["N", 0.6667, 0.8333, 0.4048], ["N", 0.5, 0.0, 0.4048], ["N", 0.6667, 0.3333, 0.4048], ["N", 0.8333, 0.6667, 0.4048], ["N", 0.8333, 0.1667, 0.4048], ["Ga", 0.0, 0.5, 0.3645], ["Ga", 0.1667, 0.8333, 0.3645], ["Ga", 0.0, 0.0, 0.3645], ["Ga", 0.1667, 0.3333, 0.3645], ["Ga", 0.3333, 0.6667, 0.3645], ["Ga", 0.3333, 0.1667, 0.3645], ["Ga", 0.5, 0.5, 0.3645], ["Ga", 0.6667, 0.8333, 0.3645], ["Ga", 0.5, 0.0, 0.3645], ["Ga", 0.6667, 0.3333, 0.3645], ["Ga", 0.8333, 0.6667, 0.3645], ["Ga", 0.8333, 0.1667, 0.3645], ["N", 0.1667, 0.6667, 0.3513], ["N", 0.3333, 1.0, 0.3513], ["N", 0.1667, 0.1667, 0.3513], ["N", 0.3333, 0.5, 0.3513], ["N", 0.5, 0.8333, 0.3513], ["N", 0.5, 0.3333, 0.3513], ["N", 0.6667, 0.6667, 0.3513], ["N", 0.8333, 1.0, 0.3513], ["N", 0.6667, 0.1667, 0.3513], ["N", 0.8333, 0.5, 0.3513], ["N", 0.0, 0.8333, 0.3513], ["N", 1.0, 0.3333, 0.3513], ["H", 0.3333, 1.0, 0.3302], ["H", 0.1667, 0.1667, 0.3302], ["H", 0.3333, 0.5, 0.3302], ["H", 0.5, 0.8333, 0.3302], ["H", 0.6667, 0.6667, 0.3302], ["H", 0.6667, 0.1667, 0.3302], ["H", 0.8333, 0.5, 0.3302], ["H", 0.0, 0.8333, 0.3302], ["H", 1.0, 0.3333, 0.3302], ["Ga", 0.0008, 0.5017, 0.9985], ["Ga", 0.1697, 0.8375, 0.001], ["Ga", 0.0056, 0.0007, 0.9986], ["Ga", 0.1717, 0.338, 0.0007], ["Ga", 0.3343, 0.6687, 0.0035], ["Ga", 0.3372, 0.171, 0.0036], ["Ga", 0.5043, 0.4984, 0.9999], ["Ga", 0.6602, 0.8241, 0.9996], ["Ga", 0.4987, 0.0004, 0.0034], ["Ga", 0.6659, 0.3297, 0.0022], ["Ga", 0.8334, 0.6647, 0.9986], ["Ga", 0.8269, 0.1638, 0.9984], ["N", 0.1647, 0.6678, 0.0131], ["N", 0.3332, 0.0006, 0.0153], ["N", 0.1654, 0.1692, 0.0136], ["N", 0.3375, 0.5024, 0.0138], ["N", 0.5028, 0.8357, 0.0146], ["N", 0.5031, 0.3326, 0.0153], ["N", 0.6692, 0.6665, 0.0137], ["N", 0.8331, 0.9969, 0.0096], ["N", 0.6677, 0.165, 0.015], ["N", 0.835, 0.4971, 0.0131], ["N", 0.0005, 0.8335, 0.0126], ["N", 0.9982, 0.3314, 0.011], ["Ga", 0.1655, 0.6667, 0.0537], ["Ga", 0.3331, 0.9998, 0.0547], ["Ga", 0.1658, 0.1668, 0.0538], ["Ga", 0.3346, 0.4998, 0.0539], ["Ga", 0.5014, 0.834, 0.0544], ["Ga", 0.5009, 0.3338, 0.0546], ["Ga", 0.6673, 0.6664, 0.0534], ["Ga", 0.8333, 0.9995, 0.0523], ["Ga", 0.6674, 0.167, 0.0544], ["Ga", 0.834, 0.5002, 0.0533], ["Ga", 0.9994, 0.833, 0.0531], ["Ga", 0.9993, 0.3332, 0.0526], ["N", 0.0, 0.5, 0.0668], ["N", 0.1667, 0.8333, 0.0668], ["N", 0.0, 0.0, 0.0668], ["N", 0.1667, 0.3333, 0.0668], ["N", 0.3333, 0.6667, 0.0668], ["N", 0.3333, 0.1667, 0.0668], ["N", 0.5, 0.5, 0.0668], ["N", 0.6667, 0.8333, 0.0668], ["N", 0.5, 0.0, 0.0668], ["N", 0.6667, 0.3333, 0.0668], ["N", 0.8333, 0.6667, 0.0668], ["N", 0.8333, 0.1667, 0.0668], ["Ga", 0.0, 0.5, 0.1071], ["Ga", 0.1667, 0.8333, 0.1071], ["Ga", 0.0, 0.0, 0.1071], ["Ga", 0.1667, 0.3333, 0.1071], ["Ga", 0.3333, 0.6667, 0.1071], ["Ga", 0.3333, 0.1667, 0.1071], ["Ga", 0.5, 0.5, 0.1071], ["Ga", 0.6667, 0.8333, 0.1071], ["Ga", 0.5, 0.0, 0.1071], ["Ga", 0.6667, 0.3333, 0.1071], ["Ga", 0.8333, 0.6667, 0.1071], ["Ga", 0.8333, 0.1667, 0.1071], ["N", 0.1667, 0.6667, 0.1203], ["N", 0.3333, 1.0, 0.1203], ["N", 0.1667, 0.1667, 0.1203], ["N", 0.3333, 0.5, 0.1203], ["N", 0.5, 0.8333, 0.1203], ["N", 0.5, 0.3333, 0.1203], ["N", 0.6667, 0.6667, 0.1203], ["N", 0.8333, 1.0, 0.1203], ["N", 0.6667, 0.1667, 0.1203], ["N", 0.8333, 0.5, 0.1203], ["N", 0.0, 0.8333, 0.1203], ["N", 1.0, 0.3333, 0.1203], ["Ga", 0.1667, 0.6667, 0.1607], ["Ga", 0.3333, 1.0, 0.1607], ["Ga", 0.1667, 0.1667, 0.1607], ["Ga", 0.3333, 0.5, 0.1607], ["Ga", 0.5, 0.8333, 0.1607], ["Ga", 0.5, 0.3333, 0.1607], ["Ga", 0.6667, 0.6667, 0.1607], ["Ga", 0.8333, 1.0, 0.1607], ["Ga", 0.6667, 0.1667, 0.1607], ["Ga", 0.8333, 0.5, 0.1607], ["Ga", 0.0, 0.8333, 0.1607], ["Ga", 1.0, 0.3333, 0.1607], ["N", 0.0, 0.5, 0.1739], ["N", 0.1667, 0.8333, 0.1739], ["N", 0.0, 0.0, 0.1739], ["N", 0.1667, 0.3333, 0.1739], ["N", 0.3333, 0.6667, 0.1739], ["N", 0.3333, 0.1667, 0.1739], ["N", 0.5, 0.5, 0.1739], ["N", 0.6667, 0.8333, 0.1739], ["N", 0.5, 0.0, 0.1739], ["N", 0.6667, 0.3333, 0.1739], ["N", 0.8333, 0.6667, 0.1739], ["N", 0.8333, 0.1667, 0.1739], ["Ga", 0.0, 0.5, 0.2143], ["Ga", 0.1667, 0.8333, 0.2143], ["Ga", 0.0, 0.0, 0.2143], ["Ga", 0.1667, 0.3333, 0.2143], ["Ga", 0.3333, 0.6667, 0.2143], ["Ga", 0.3333, 0.1667, 0.2143], ["Ga", 0.5, 0.5, 0.2143], ["Ga", 0.6667, 0.8333, 0.2143], ["Ga", 0.5, 0.0, 0.2143], ["Ga", 0.6667, 0.3333, 0.2143], ["Ga", 0.8333, 0.6667, 0.2143], ["Ga", 0.8333, 0.1667, 0.2143], ["N", 0.1667, 0.6667, 0.2275], ["N", 0.3333, 1.0, 0.2275], ["N", 0.1667, 0.1667, 0.2275], ["N", 0.3333, 0.5, 0.2275], ["N", 0.5, 0.8333, 0.2275], ["N", 0.5, 0.3333, 0.2275], ["N", 0.6667, 0.6667, 0.2275], ["N", 0.8333, 1.0, 0.2275], ["N", 0.6667, 0.1667, 0.2275], ["N", 0.8333, 0.5, 0.2275], ["N", 0.0, 0.8333, 0.2275], ["N", 1.0, 0.3333, 0.2275], ["H", 0.3333, 1.0, 0.2485], ["H", 0.1667, 0.1667, 0.2485], ["H", 0.3333, 0.5, 0.2485], ["H", 0.5, 0.8333, 0.2485], ["H", 0.6667, 0.6667, 0.2485], ["H", 0.6667, 0.1667, 0.2485], ["H", 0.8333, 0.5, 0.2485], ["H", 0.0, 0.8333, 0.2485], ["H", 1.0, 0.3333, 0.2485], ["O", 0.0543, 0.7788, 0.7037], ["O", 0.4866, 0.0212, 0.711], ["O", 0.7453, 0.1745, 0.7072], ["P", 0.9872, 0.3305, 0.6268], ["O", 0.6795, 0.5235, 0.905], ["O", 0.0232, 0.5142, 0.9603], ["O", 0.6036, 0.0086, 0.6567], ["P", 0.3357, 0.973, 0.862], ["O", 0.655, 0.6984, 0.7517], ["P", 0.4948, 0.6669, 0.6263], ["O", 0.1418, 0.829, 0.6132], ["O", 0.77, 0.5051, 0.8468], ["P", 0.2482, 0.4297, 0.9342], ["P", 0.9087, 0.089, 0.7732], ["O", 0.5046, 0.0257, 0.9651], ["O", 0.8119, 0.9364, 0.7828], ["O", 0.9299, 0.4527, 0.7643], ["P", 0.0456, 0.9161, 0.8621], ["O", 0.8505, 0.1821, 0.7798], ["Sc", 0.738, 0.2887, 0.778], ["O", 0.6295, 0.8001, 0.6163], ["O", 0.1675, 0.667, 0.7651], ["O", 0.8227, 0.8332, 0.7157], ["P", 0.3784, 0.377, 0.8273], ["O", 0.3426, 0.254, 0.8083], ["P", 0.698, 0.5147, 0.8208], ["O", 0.6566, 0.2946, 0.9631], ["O", 0.1987, 0.379, 0.9631], ["O", 0.4471, 0.4615, 0.7633], ["O", 0.1494, 0.4321, 0.7614], ["O", 0.9111, 0.7815, 0.7579], ["Sc", 0.2499, 0.3237, 0.778], ["O", 0.6272, 0.3652, 0.6163], ["P", 0.2065, 0.8225, 0.772], ["O", 0.6244, 0.2161, 0.7454], ["O", 0.4835, 0.8227, 0.9244], ["O", 0.3538, 0.8767, 0.7875], ["O", 0.4767, 0.5523, 0.7143], ["O", 0.0716, 0.0296, 0.712], ["O", 0.4335, 0.6792, 0.754], ["O", 0.1205, 0.3303, 0.6168], ["O", 0.9421, 0.5081, 0.9113], ["O", 0.2599, 0.326, 0.9165], ["O", 0.1403, 0.4662, 0.9209], ["O", 0.7685, 0.1467, 0.961], ["Sc", 0.3499, 0.8998, 0.9269], ["Sc", 0.7932, 0.1406, 0.6707], ["P", 0.6375, 0.1517, 0.9507], ["O", 0.3648, 0.673, 0.6157], ["O", 0.0775, 0.616, 0.6729], ["O", 0.5604, 0.1198, 0.801], ["Sc", 0.6701, 0.4859, 0.944], ["O", 0.3457, 0.8924, 0.8858], ["P", 0.1746, 0.6002, 0.6952], ["O", 0.3207, 0.1615, 0.9658], ["O", 0.2443, 0.0349, 0.9222], ["O", 0.3117, 0.454, 0.8142], ["O", 0.6342, 0.9947, 0.7455], ["O", 0.3383, 0.3397, 0.8576], ["O", 0.4898, 0.6507, 0.6571], ["O", 0.2227, 0.2792, 0.6934], ["P", 0.4784, 0.9691, 0.8078], ["P", 0.4622, 0.7208, 0.9468], ["O", 0.9656, 0.3161, 0.6577], ["O", 0.7701, 0.6648, 0.8102], ["Sc", 0.2867, 0.2068, 0.8879], ["O", 0.2077, 0.8968, 0.9633], ["O", 0.285, 0.7371, 0.7063], ["O", 0.4606, 0.9882, 0.6154], ["O", 0.0063, 0.9583, 0.6171], ["P", 0.496, 0.2856, 0.6347], ["O", 0.9607, 0.7891, 0.8798], ["Sc", 0.2825, 0.9216, 0.7037], ["O", 0.1798, 0.9036, 0.8518], ["Sc", 0.9327, 0.8411, 0.7975], ["O", 0.2242, 0.5102, 0.6826], ["O", 0.3957, 0.5695, 0.933], ["O", 0.5588, 0.8919, 0.808], ["O", 0.9871, 0.4611, 0.6156], ["O", 0.0597, 0.0116, 0.9605], ["O", 0.8282, 0.6384, 0.9624], ["P", 0.0758, 0.5101, 0.7536], ["O", 0.0516, 0.1329, 0.7844], ["O", 0.8762, 0.0353, 0.6879], ["O", 0.2354, 0.9082, 0.7469], ["O", 0.028, 0.8196, 0.6563], ["O", 0.4734, 0.3693, 0.6563], ["P", 0.0103, 0.8243, 0.6247], ["O", 0.0695, 0.5203, 0.7209], ["P", 0.4769, 0.0151, 0.6465], ["Sc", 0.3839, 0.4667, 0.6785], ["O", 0.1016, 0.0531, 0.8774], ["O", 0.5127, 0.4643, 0.9645], ["O", 0.5454, 0.4808, 0.8289], ["O", 0.1098, 0.8245, 0.7936], ["O", 0.1747, 0.7072, 0.9256], ["O", 0.5258, 0.1781, 0.6509], ["O", 0.3935, 0.1252, 0.8677], ["O", 0.91, 0.0748, 0.7395], ["P", 0.9823, 0.6901, 0.6787], ["O", 0.3432, 0.9306, 0.6619], ["O", 0.5946, 0.7572, 0.9629], ["O", 0.8752, 0.6947, 0.6151], ["O", 0.8361, 0.5884, 0.6742], ["O", 0.9753, 0.9193, 0.8358], ["O", 0.4081, 0.9438, 0.8372], ["P", 0.0663, 0.5564, 0.9302], ["O", 0.2405, 0.2192, 0.7429], ["O", 0.692, 0.4141, 0.7991], ["O", 0.3174, 0.1204, 0.7036], ["O", 0.3451, 0.7078, 0.9661], ["O", 0.3643, 0.1999, 0.6167], ["O", 0.5978, 0.1349, 0.9212], ["P", 0.7946, 0.7074, 0.7376], ["Sc", 0.5995, 0.8463, 0.7702], ["P", 0.2262, 0.1762, 0.7132], ["O", 0.854, 0.1936, 0.6158], ["P", 0.4882, 0.5833, 0.7446], ["O", 0.4908, 0.5361, 0.6134], ["Sc", 0.8396, 0.5777, 0.8849], ["P", 0.9195, 0.9944, 0.7136], ["O", 0.7555, 0.572, 0.7262], ["P", 0.2025, 0.029, 0.9525], ["P", 0.6195, 0.1018, 0.7267]]}, "structure_after_r2scan": {"lattice_angstrom": [[9.567, 5.524, 0.0], [-9.567, 5.524, 0.0], [0.0, 0.0, 48.481]], "sites_fractional": [["Ga", 0.9986, 0.4973, 0.5783], ["Ga", 0.1665, 0.8329, 0.5759], ["Ga", 0.0006, 0.9952, 0.5797], ["Ga", 0.1626, 0.3333, 0.5788], ["Ga", 0.3342, 0.6662, 0.5786], ["Ga", 0.3353, 0.1694, 0.5791], ["Ga", 0.4986, 0.5017, 0.5765], ["Ga", 0.6637, 0.8302, 0.579], ["Ga", 0.4964, 0.9981, 0.5788], ["Ga", 0.6615, 0.3352, 0.5797], ["Ga", 0.8343, 0.6674, 0.5777], ["Ga", 0.8327, 0.1673, 0.5779], ["N", 0.1668, 0.6641, 0.5657], ["N", 0.3329, 0.0024, 0.5652], ["N", 0.1651, 0.1658, 0.5671], ["N", 0.3281, 0.4972, 0.5648], ["N", 0.4999, 0.8349, 0.5651], ["N", 0.4983, 0.3351, 0.5646], ["N", 0.669, 0.6678, 0.5647], ["N", 0.8331, 0.9981, 0.5672], ["N", 0.6641, 0.1677, 0.5668], ["N", 0.8312, 0.4979, 0.5662], ["N", 0.9993, 0.8332, 0.5635], ["N", 0.9978, 0.3317, 0.5639], ["Ga", 0.1669, 0.6658, 0.5252], ["Ga", 0.3337, 0.001, 0.5251], ["Ga", 0.1665, 0.1666, 0.526], ["Ga", 0.332, 0.4994, 0.525], ["Ga", 0.5, 0.8337, 0.5252], ["Ga", 0.4998, 0.3335, 0.5249], ["Ga", 0.6675, 0.6673, 0.5249], ["Ga", 0.8335, 0.9993, 0.5259], ["Ga", 0.6661, 0.1671, 0.5258], ["Ga", 0.8328, 0.4995, 0.5256], ["Ga", 0.9995, 0.8336, 0.5244], ["Ga", 0.0002, 0.3333, 0.5247], ["N", 0.0, 0.5, 0.512], ["N", 0.1667, 0.8333, 0.512], ["N", 0.0, 0.0, 0.512], ["N", 0.1667, 0.3333, 0.512], ["N", 0.3333, 0.6667, 0.512], ["N", 0.3333, 0.1667, 0.512], ["N", 0.5, 0.5, 0.512], ["N", 0.6667, 0.8333, 0.512], ["N", 0.5, 0.0, 0.512], ["N", 0.6667, 0.3333, 0.512], ["N", 0.8333, 0.6667, 0.512], ["N", 0.8333, 0.1667, 0.512], ["Ga", 0.0, 0.5, 0.4716], ["Ga", 0.1667, 0.8333, 0.4716], ["Ga", 0.0, 0.0, 0.4716], ["Ga", 0.1667, 0.3333, 0.4716], ["Ga", 0.3333, 0.6667, 0.4716], ["Ga", 0.3333, 0.1667, 0.4716], ["Ga", 0.5, 0.5, 0.4716], ["Ga", 0.6667, 0.8333, 0.4716], ["Ga", 0.5, 0.0, 0.4716], ["Ga", 0.6667, 0.3333, 0.4716], ["Ga", 0.8333, 0.6667, 0.4716], ["Ga", 0.8333, 0.1667, 0.4716], ["N", 0.1667, 0.6667, 0.4584], ["N", 0.3333, 1.0, 0.4584], ["N", 0.1667, 0.1667, 0.4584], ["N", 0.3333, 0.5, 0.4584], ["N", 0.5, 0.8333, 0.4584], ["N", 0.5, 0.3333, 0.4584], ["N", 0.6667, 0.6667, 0.4584], ["N", 0.8333, 1.0, 0.4584], ["N", 0.6667, 0.1667, 0.4584], ["N", 0.8333, 0.5, 0.4584], ["N", 0.0, 0.8333, 0.4584], ["N", 1.0, 0.3333, 0.4584], ["Ga", 0.1667, 0.6667, 0.418], ["Ga", 0.3333, 1.0, 0.418], ["Ga", 0.1667, 0.1667, 0.418], ["Ga", 0.3333, 0.5, 0.418], ["Ga", 0.5, 0.8333, 0.418], ["Ga", 0.5, 0.3333, 0.418], ["Ga", 0.6667, 0.6667, 0.418], ["Ga", 0.8333, 1.0, 0.418], ["Ga", 0.6667, 0.1667, 0.418], ["Ga", 0.8333, 0.5, 0.418], ["Ga", 0.0, 0.8333, 0.418], ["Ga", 1.0, 0.3333, 0.418], ["N", 0.0, 0.5, 0.4048], ["N", 0.1667, 0.8333, 0.4048], ["N", 0.0, 0.0, 0.4048], ["N", 0.1667, 0.3333, 0.4048], ["N", 0.3333, 0.6667, 0.4048], ["N", 0.3333, 0.1667, 0.4048], ["N", 0.5, 0.5, 0.4048], ["N", 0.6667, 0.8333, 0.4048], ["N", 0.5, 0.0, 0.4048], ["N", 0.6667, 0.3333, 0.4048], ["N", 0.8333, 0.6667, 0.4048], ["N", 0.8333, 0.1667, 0.4048], ["Ga", 0.0, 0.5, 0.3645], ["Ga", 0.1667, 0.8333, 0.3645], ["Ga", 0.0, 0.0, 0.3645], ["Ga", 0.1667, 0.3333, 0.3645], ["Ga", 0.3333, 0.6667, 0.3645], ["Ga", 0.3333, 0.1667, 0.3645], ["Ga", 0.5, 0.5, 0.3645], ["Ga", 0.6667, 0.8333, 0.3645], ["Ga", 0.5, 0.0, 0.3645], ["Ga", 0.6667, 0.3333, 0.3645], ["Ga", 0.8333, 0.6667, 0.3645], ["Ga", 0.8333, 0.1667, 0.3645], ["N", 0.1667, 0.6667, 0.3513], ["N", 0.3333, 1.0, 0.3513], ["N", 0.1667, 0.1667, 0.3513], ["N", 0.3333, 0.5, 0.3513], ["N", 0.5, 0.8333, 0.3513], ["N", 0.5, 0.3333, 0.3513], ["N", 0.6667, 0.6667, 0.3513], ["N", 0.8333, 1.0, 0.3513], ["N", 0.6667, 0.1667, 0.3513], ["N", 0.8333, 0.5, 0.3513], ["N", 0.0, 0.8333, 0.3513], ["N", 1.0, 0.3333, 0.3513], ["H", 0.3333, 1.0, 0.3302], ["H", 0.1667, 0.1667, 0.3302], ["H", 0.3333, 0.5, 0.3302], ["H", 0.5, 0.8333, 0.3302], ["H", 0.6667, 0.6667, 0.3302], ["H", 0.6667, 0.1667, 0.3302], ["H", 0.8333, 0.5, 0.3302], ["H", 0.0, 0.8333, 0.3302], ["H", 1.0, 0.3333, 0.3302], ["Ga", 0.0011, 0.5027, 0.9983], ["Ga", 0.1698, 0.8383, 0.0007], ["Ga", 0.0062, 0.0016, 0.9983], ["Ga", 0.1723, 0.3392, 0.0004], ["Ga", 0.3345, 0.6695, 0.0032], ["Ga", 0.3374, 0.1718, 0.0032], ["Ga", 0.505, 0.4989, 0.9995], ["Ga", 0.66, 0.8243, 0.9993], ["Ga", 0.4991, 0.0016, 0.0029], ["Ga", 0.6663, 0.3307, 0.002], ["Ga", 0.8336, 0.6655, 0.9983], ["Ga", 0.8275, 0.1648, 0.9983], ["N", 0.1652, 0.6689, 0.013], ["N", 0.3337, 0.0015, 0.0151], ["N", 0.1659, 0.1704, 0.0135], ["N", 0.338, 0.5035, 0.0137], ["N", 0.5033, 0.8369, 0.0144], ["N", 0.5032, 0.3329, 0.0152], ["N", 0.6694, 0.6673, 0.0136], ["N", 0.8334, 0.9975, 0.0095], ["N", 0.6681, 0.1658, 0.0149], ["N", 0.8354, 0.4979, 0.013], ["N", 0.0011, 0.8347, 0.0126], ["N", 0.9989, 0.3324, 0.0111], ["Ga", 0.1654, 0.6669, 0.0536], ["Ga", 0.3332, 1.0, 0.0545], ["Ga", 0.1658, 0.167, 0.0536], ["Ga", 0.3347, 0.5, 0.0537], ["Ga", 0.5014, 0.8342, 0.0543], ["Ga", 0.5008, 0.3338, 0.0544], ["Ga", 0.6672, 0.6665, 0.0533], ["Ga", 0.8333, 0.9994, 0.0522], ["Ga", 0.6672, 0.1671, 0.0543], ["Ga", 0.8339, 0.5003, 0.0531], ["Ga", 0.9994, 0.8331, 0.053], ["Ga", 0.9993, 0.3333, 0.0525], ["N", 0.0, 0.5, 0.0668], ["N", 0.1667, 0.8333, 0.0668], ["N", 0.0, 0.0, 0.0668], ["N", 0.1667, 0.3333, 0.0668], ["N", 0.3333, 0.6667, 0.0668], ["N", 0.3333, 0.1667, 0.0668], ["N", 0.5, 0.5, 0.0668], ["N", 0.6667, 0.8333, 0.0668], ["N", 0.5, 0.0, 0.0668], ["N", 0.6667, 0.3333, 0.0668], ["N", 0.8333, 0.6667, 0.0668], ["N", 0.8333, 0.1667, 0.0668], ["Ga", 0.0, 0.5, 0.1071], ["Ga", 0.1667, 0.8333, 0.1071], ["Ga", 0.0, 0.0, 0.1071], ["Ga", 0.1667, 0.3333, 0.1071], ["Ga", 0.3333, 0.6667, 0.1071], ["Ga", 0.3333, 0.1667, 0.1071], ["Ga", 0.5, 0.5, 0.1071], ["Ga", 0.6667, 0.8333, 0.1071], ["Ga", 0.5, 0.0, 0.1071], ["Ga", 0.6667, 0.3333, 0.1071], ["Ga", 0.8333, 0.6667, 0.1071], ["Ga", 0.8333, 0.1667, 0.1071], ["N", 0.1667, 0.6667, 0.1203], ["N", 0.3333, 1.0, 0.1203], ["N", 0.1667, 0.1667, 0.1203], ["N", 0.3333, 0.5, 0.1203], ["N", 0.5, 0.8333, 0.1203], ["N", 0.5, 0.3333, 0.1203], ["N", 0.6667, 0.6667, 0.1203], ["N", 0.8333, 1.0, 0.1203], ["N", 0.6667, 0.1667, 0.1203], ["N", 0.8333, 0.5, 0.1203], ["N", 0.0, 0.8333, 0.1203], ["N", 1.0, 0.3333, 0.1203], ["Ga", 0.1667, 0.6667, 0.1607], ["Ga", 0.3333, 1.0, 0.1607], ["Ga", 0.1667, 0.1667, 0.1607], ["Ga", 0.3333, 0.5, 0.1607], ["Ga", 0.5, 0.8333, 0.1607], ["Ga", 0.5, 0.3333, 0.1607], ["Ga", 0.6667, 0.6667, 0.1607], ["Ga", 0.8333, 1.0, 0.1607], ["Ga", 0.6667, 0.1667, 0.1607], ["Ga", 0.8333, 0.5, 0.1607], ["Ga", 0.0, 0.8333, 0.1607], ["Ga", 1.0, 0.3333, 0.1607], ["N", 0.0, 0.5, 0.1739], ["N", 0.1667, 0.8333, 0.1739], ["N", 0.0, 0.0, 0.1739], ["N", 0.1667, 0.3333, 0.1739], ["N", 0.3333, 0.6667, 0.1739], ["N", 0.3333, 0.1667, 0.1739], ["N", 0.5, 0.5, 0.1739], ["N", 0.6667, 0.8333, 0.1739], ["N", 0.5, 0.0, 0.1739], ["N", 0.6667, 0.3333, 0.1739], ["N", 0.8333, 0.6667, 0.1739], ["N", 0.8333, 0.1667, 0.1739], ["Ga", 0.0, 0.5, 0.2143], ["Ga", 0.1667, 0.8333, 0.2143], ["Ga", 0.0, 0.0, 0.2143], ["Ga", 0.1667, 0.3333, 0.2143], ["Ga", 0.3333, 0.6667, 0.2143], ["Ga", 0.3333, 0.1667, 0.2143], ["Ga", 0.5, 0.5, 0.2143], ["Ga", 0.6667, 0.8333, 0.2143], ["Ga", 0.5, 0.0, 0.2143], ["Ga", 0.6667, 0.3333, 0.2143], ["Ga", 0.8333, 0.6667, 0.2143], ["Ga", 0.8333, 0.1667, 0.2143], ["N", 0.1667, 0.6667, 0.2275], ["N", 0.3333, 1.0, 0.2275], ["N", 0.1667, 0.1667, 0.2275], ["N", 0.3333, 0.5, 0.2275], ["N", 0.5, 0.8333, 0.2275], ["N", 0.5, 0.3333, 0.2275], ["N", 0.6667, 0.6667, 0.2275], ["N", 0.8333, 1.0, 0.2275], ["N", 0.6667, 0.1667, 0.2275], ["N", 0.8333, 0.5, 0.2275], ["N", 0.0, 0.8333, 0.2275], ["N", 1.0, 0.3333, 0.2275], ["H", 0.3333, 1.0, 0.2485], ["H", 0.1667, 0.1667, 0.2485], ["H", 0.3333, 0.5, 0.2485], ["H", 0.5, 0.8333, 0.2485], ["H", 0.6667, 0.6667, 0.2485], ["H", 0.6667, 0.1667, 0.2485], ["H", 0.8333, 0.5, 0.2485], ["H", 0.0, 0.8333, 0.2485], ["H", 1.0, 0.3333, 0.2485], ["O", 0.0596, 0.7719, 0.7038], ["O", 0.4938, 0.0145, 0.7114], ["O", 0.7521, 0.1665, 0.7089], ["P", 0.9911, 0.3298, 0.627], ["O", 0.6792, 0.5206, 0.9046], ["O", 0.0238, 0.5143, 0.9603], ["O", 0.6112, 0.0134, 0.6564], ["P", 0.3367, 0.9726, 0.862], ["O", 0.6645, 0.6914, 0.7523], ["P", 0.4981, 0.6632, 0.6265], ["O", 0.1391, 0.819, 0.6132], ["O", 0.7785, 0.5115, 0.8464], ["P", 0.2482, 0.4299, 0.934], ["P", 0.9153, 0.0839, 0.773], ["O", 0.5061, 0.0284, 0.9647], ["O", 0.8192, 0.9311, 0.7825], ["O", 0.9365, 0.4474, 0.765], ["P", 0.0464, 0.9138, 0.8618], ["O", 0.8555, 0.1754, 0.7796], ["Sc", 0.7443, 0.2828, 0.7791], ["O", 0.6314, 0.798, 0.6164], ["O", 0.1758, 0.6595, 0.7661], ["O", 0.827, 0.8306, 0.7156], ["P", 0.3836, 0.3776, 0.8272], ["O", 0.3467, 0.2512, 0.8091], ["P", 0.7025, 0.5134, 0.8203], ["O", 0.6584, 0.2973, 0.9631], ["O", 0.1996, 0.3806, 0.963], ["O", 0.457, 0.4512, 0.7631], ["O", 0.1547, 0.4238, 0.7616], ["O", 0.9231, 0.7804, 0.7569], ["Sc", 0.2567, 0.3168, 0.7776], ["O", 0.6266, 0.3494, 0.6168], ["P", 0.2137, 0.8148, 0.7728], ["O", 0.6278, 0.2053, 0.7468], ["O", 0.4842, 0.8238, 0.9242], ["O", 0.3623, 0.8724, 0.7877], ["O", 0.4867, 0.5491, 0.7148], ["O", 0.0762, 0.0239, 0.7112], ["O", 0.4417, 0.6687, 0.7555], ["O", 0.1239, 0.3293, 0.6166], ["O", 0.941, 0.5079, 0.9116], ["O", 0.2596, 0.3263, 0.9163], ["O", 0.1396, 0.4656, 0.9207], ["O", 0.7702, 0.1491, 0.961], ["Sc", 0.3481, 0.8984, 0.9271], ["Sc", 0.7984, 0.1417, 0.6719], ["P", 0.6401, 0.1549, 0.9505], ["O", 0.367, 0.6674, 0.6158], ["O", 0.0933, 0.6158, 0.6734], ["O", 0.5682, 0.1148, 0.8018], ["Sc", 0.6729, 0.4876, 0.9435], ["O", 0.3508, 0.8969, 0.8863], ["P", 0.1838, 0.595, 0.6965], ["O", 0.3214, 0.1615, 0.9655], ["O", 0.2433, 0.0353, 0.922], ["O", 0.319, 0.4541, 0.8132], ["O", 0.6361, 0.9828, 0.7465], ["O", 0.3426, 0.3452, 0.8576], ["O", 0.4931, 0.6463, 0.6571], ["O", 0.2328, 0.272, 0.6928], ["P", 0.4845, 0.9645, 0.8087], ["P", 0.4625, 0.7218, 0.9466], ["O", 0.9716, 0.3153, 0.6578], ["O", 0.7716, 0.6605, 0.8082], ["Sc", 0.287, 0.2083, 0.8871], ["O", 0.2071, 0.897, 0.9631], ["O", 0.2951, 0.7298, 0.7082], ["O", 0.462, 0.9867, 0.6158], ["O", 0.0113, 0.9553, 0.6174], ["P", 0.4938, 0.2782, 0.635], ["O", 0.9618, 0.7903, 0.8805], ["Sc", 0.2884, 0.912, 0.7046], ["O", 0.1801, 0.8987, 0.8524], ["Sc", 0.9401, 0.8355, 0.7968], ["O", 0.2305, 0.5028, 0.6839], ["O", 0.3954, 0.5704, 0.9327], ["O", 0.5638, 0.8862, 0.8097], ["O", 0.9916, 0.4607, 0.6157], ["O", 0.0601, 0.0133, 0.9603], ["O", 0.83, 0.64, 0.9622], ["P", 0.0822, 0.5034, 0.7544], ["O", 0.0584, 0.1285, 0.7842], ["O", 0.882, 0.0335, 0.6876], ["O", 0.239, 0.8984, 0.7475], ["O", 0.0288, 0.8123, 0.6566], ["O", 0.4781, 0.3697, 0.6557], ["P", 0.0105, 0.8188, 0.6252], ["O", 0.0759, 0.5146, 0.7217], ["P", 0.478, 0.0098, 0.6471], ["Sc", 0.3911, 0.4633, 0.6795], ["O", 0.1036, 0.054, 0.8762], ["O", 0.5144, 0.464, 0.9643], ["O", 0.5507, 0.4794, 0.8289], ["O", 0.1162, 0.8162, 0.7942], ["O", 0.1748, 0.7062, 0.9255], ["O", 0.5121, 0.1675, 0.6525], ["O", 0.3921, 0.1251, 0.8671], ["O", 0.917, 0.0715, 0.7393], ["P", 0.9908, 0.6816, 0.6789], ["O", 0.3469, 0.9155, 0.6624], ["O", 0.5948, 0.758, 0.9627], ["O", 0.8731, 0.6924, 0.6152], ["O", 0.8478, 0.5736, 0.6735], ["O", 0.9759, 0.9115, 0.8353], ["O", 0.409, 0.942, 0.8374], ["P", 0.0658, 0.5557, 0.9302], ["O", 0.2458, 0.2115, 0.7424], ["O", 0.6953, 0.408, 0.7997], ["O", 0.3216, 0.1094, 0.7034], ["O", 0.3459, 0.7095, 0.966], ["O", 0.3626, 0.1973, 0.6167], ["O", 0.6053, 0.1416, 0.9209], ["P", 0.8042, 0.7052, 0.7371], ["Sc", 0.6049, 0.8372, 0.7718], ["P", 0.2323, 0.1676, 0.7128], ["O", 0.858, 0.1943, 0.6158], ["P", 0.4985, 0.5759, 0.7453], ["O", 0.4972, 0.5346, 0.6132], ["Sc", 0.8409, 0.5789, 0.8846], ["P", 0.925, 0.9913, 0.7133], ["O", 0.7667, 0.5716, 0.725], ["P", 0.2024, 0.0295, 0.9522], ["P", 0.6239, 0.092, 0.728]]}, "definitions": "The barrier for holes is the channel's valence edge less the insulator's, and that for electrons is the insulator's conduction edge less the channel's. By our own rule, the glass's valence edge passes over one filled level for every 20 anions, which in oxides usually puts it 0.2 to 0.7 eV under the highest, and with nitrogen can put it further. Its conduction edge passes over up to as many empty levels that are spread over fewer than ten atoms.", "run_times": ["r²SCAN and HSE06 on the channel's crystal (4 atoms): 11 s on 16 vCPUs (Intel Xeon).", "melt, quench and vibrations of the glass with PET-MAD, 6 runs (109 atoms): 4,209 to 4,578 s each on 4 vCPUs (AMD EPYC).", "r²SCAN relaxation of the glass in the DFT code, 5 runs (109 atoms): 296 to 672 s each on 16 vCPUs (AMD EPYC, Intel Xeon).", "levels of the glass in the DFT code, once with HSE06 and twice with dielectric-dependent PBE0, 5 runs (109 atoms): 243 to 1,082 s each on 16 vCPUs (AMD EPYC, Intel Xeon).", "r²SCAN relaxation of the glass in the DFT code, with no result: 1,463 s on 16 vCPUs (AMD EPYC).", "melt and quench of the insulator on the channel with PET-MAD, 10 runs (292 atoms): 1,144 to 2,740 s each on 16 vCPUs (AMD EPYC).", "r²SCAN relaxation of the stack in the DFT code, 10 runs (382 atoms): 506 to 1,544 s each on 16 vCPUs (Intel Xeon)."]}